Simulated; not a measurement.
{"formula": "Mg6ZnCoO8", "space_group": "P4/mmm", "property": "lattice thermal conductivity", "of": {"temperature_K": 600}, "method": {"name": "the phonons' Boltzmann equation with three-phonon, four-phonon and isotope scattering but none by spins, and wave-like tunnelling between branches, on forces from r²SCAN+U", "program": "The DFT code, phono3py 4.13 and FourPhonon 1.3, with our own scripts for the force constants", "known_error": "In our test of r²SCAN near 300 K on 44 crystals that are bonded in three dimensions, it lay typically 13% above single crystals' measured values and 50% above polycrystals', and one in ten was off by a factor of 2. None of those was a metal or a magnet, or held hydrogen."}, "notes": ["Mg and Zn are ordered here on sites with like surroundings, over which a real sample may mix them at random. The conductivity is the ordered model's. Scattering by disorder is left out, so the disordered alloy's may be several times lower, above all where it mixes unlike masses.", "The conductivity is a mean over directions, for the perfect lattice as it is at 0 K, whether or not that survives to this temperature.", "The force constants were fitted to the forces in 34 randomly displaced supercells, with Born charges found by perturbation theory with PBEsol+U, on the crystal as relaxed in that, with a U of 3.32 eV on Co.", "The strongest bonds set the cubic forces' share, which says little of a loosely held atom.", "The carriers' medians are weighted by the heat that each mode carries, and that of the free path needn't be the product of the other two. These medians follow whichever modes still carry the heat, so more scattering can raise them.", "Branches are counted from the lowest at each wavevector.", "The phonons' mesh has 405 wavevectors, and a listed mode's share of the heat is that of all its equivalent wavevectors together. The modes nearest Γ also stand for the longer waves that the mesh misses, so their shares, and those of the lowest frequencies, depend on the mesh.", "Tunnelling between branches is in the conductivity, and is left out of the shares of the heat and of the medians.", "This cell is nearly made up of copies of a smaller one, whose branches it folds together, so tunnelling's share isn't settled. In our test, on structures that a learned potential relaxed and with its forces, practically pure MgO, Si and AlN in cells of 16 to 64 atoms got 11 to 25% less conductivity than in their own cells, and up to 22% of it counted as tunnelling, against under 1%.", "An element's sites are numbered in the order in which the structure lists them.", "The heat capacity and the diffusivity too are the vibrations' alone.", "Wavevectors q are in the reciprocal axes of the conventional cell.", "The remaining notes are on the crystal's structure and ground state.", "In our tests on oxides, the gap in r²SCAN with a U missed measured ones by 0.5 eV on average, and was about as often too wide as too narrow.", "r²SCAN+U can choose the wrong magnetic order, or give one to a crystal that really has none."], "structure": {"cell": {"a": 4.223, "c": 8.436}, "sites": [["Mg", "1a", 0, 0, 0], ["Mg", "1c", 0.5, 0.5, 0], ["Mg", "4i", 0, 0.5, 0.2506], ["Zn", "1b", 0, 0, 0.5], ["Co", "1d", 0.5, 0.5, 0.5], ["O", "2e", 0, 0.5, 0.5], ["O", "2f", 0, 0.5, 0], ["O", "2g", 0, 0, 0.2477], ["O", "2h", 0.5, 0.5, 0.2476]], "relaxed_in": "r²SCAN+U (U = 2.3 eV on Co)", "starting_structure": "a calculated one from the Alexandria database"}, "values": {"conductivity_W_per_m_K": 11, "conductivity_by_axis_W_per_m_K": {"a": 12, "b": 12, "c": 9.7}, "isotopically_pure_conductivity_W_per_m_K": 11, "conductivity_in_100_nm_grains_W_per_m_K": 6.6, "conductivity_by_axis_within_one_100_nm_grain_W_per_m_K": {"a": 7.6, "b": 7.6, "c": 4.7}, "frequency_below_which_heat_is_carried_in_100_nm_grains_cm-1": {"50%": 190, "90%": 415}, "percent_of_heat_by_the_lowest_three_branches_in_100_nm_grains": 45, "lattice_thermal_diffusivity_mm2_per_s": 2.8, "isochoric_heat_capacity_MJ_per_m3_K": 4.1, "heat_carriers": {"median_free_path_nm": 52, "median_speed_km_per_s": 5.2, "median_lifetime_ps": 12, "percent_of_heat_capacity_that_carries_half_the_heat": 0.24}, "frequency_below_which_heat_is_carried_cm-1": {"50%": 72, "90%": 347}, "percent_of_heat_by_frequency_cm-1": {"0 to 50": 33, "50 to 100": 25, "100 to 150": 11, "150 to 200": 4, "200 to 250": 6, "250 to 300": 7, "300 to 350": 5, "350 to 400": 3, "400 to 450": 3, "over 450": 4}, "percent_of_heat_by_branch": {"1": 22, "2": 39, "3": 7, "4": 2, "5": 2, "6": 1, "7 to 48": 27}, "modes_that_carry_the_most_heat": [{"branch": 2, "at": "q = (1/9, 0, 0)", "equivalent_wavevectors": 4, "frequency_cm-1": 48, "speed_km_per_s": 5.4, "lifetime_ps": 72, "percent_of_heat": 10.8}, {"branch": 1, "at": "q = (1/9, 0, 0)", "equivalent_wavevectors": 4, "frequency_cm-1": 48, "speed_km_per_s": 5.3, "lifetime_ps": 70, "percent_of_heat": 9.9}, {"branch": 2, "at": "q = (1/9, 0, 1/5)", "equivalent_wavevectors": 8, "frequency_cm-1": 65, "speed_km_per_s": 5.2, "lifetime_ps": 42, "percent_of_heat": 9.4}, {"branch": 1, "at": "q = (0, 0, 1/5)", "equivalent_wavevectors": 2, "frequency_cm-1": 44, "speed_km_per_s": 5.4, "lifetime_ps": 98, "percent_of_heat": 6.3}, {"branch": 2, "at": "q = (0, 0, 1/5)", "equivalent_wavevectors": 2, "frequency_cm-1": 44, "speed_km_per_s": 5.4, "lifetime_ps": 98, "percent_of_heat": 6.3}, {"branch": 2, "at": "q = (1/9, 1/9, 0)", "equivalent_wavevectors": 4, "frequency_cm-1": 68, "speed_km_per_s": 5.4, "lifetime_ps": 31, "percent_of_heat": 3.8}, {"branch": 3, "at": "q = (1/9, 0, 1/5)", "equivalent_wavevectors": 8, "frequency_cm-1": 100, "speed_km_per_s": 7.6, "lifetime_ps": 4.8, "percent_of_heat": 2.3}, {"branch": 2, "at": "q = (2/9, 0, 1/5)", "equivalent_wavevectors": 8, "frequency_cm-1": 99, "speed_km_per_s": 4.2, "lifetime_ps": 13, "percent_of_heat": 1.5}], "heat_capacity_weighted_anharmonic_linewidth_percent_of_frequency": 3.2, "cubic_forces_at_classical_thermal_displacements_percent_of_harmonic": 20, "four_phonon_percent_of_heat_carrying_phonons_scattering": 14, "tunnelling_percent_of_conductivity": null}, "ground_state": {"method": "r²SCAN+U", "program": "dft", "energy_above_hull_meV_per_atom": 14, "magnetic_order": "antiferromagnetic"}, "notes_on_the_results": {"notes": ["The forces are those of the antiferromagnetic state that was calculated, at 0 K. Its spins or orbitals then have less symmetry than the crystal, so the fit averages the force constants over their domains, and misses the harmonic forces by 2.2%. Heat that the spins carry is left out, and so is their scattering of phonons. That scattering would lower the lattice's part, above all where the spins are disordered. In our test at 300 K, MnF₂, MnO and MnTe, and NiO and Fe₂O₃ with a U, came out at 0.7 to 1.4 times their measured conductivities, but Cr₂O₃ at 3.4 times.", "The conductivity would be 18% higher without four-phonon scattering, and unchanged in the relaxation-time approximation.", "Our own correction for the longest sound waves, which phono3py's mesh samples poorly, gives 19% of the conductivity.", "The grains' walls are taken to scatter every phonon. The conductivity in grains includes 1.0 W/(m K) of tunnelling, which was calculated again with the walls' scattering added to the modes' widths. The values by axis within one grain include tunnelling.", "Tunnelling isn't calculated again for the mean values without four-phonon scattering and with one isotope of each element, but is held at 1.0 W/(m K).", "By the fitted force constants, the lowest optical mode at Γ is 157 cm⁻¹, moving the atoms mostly perpendicular to c, with 53% of its kinetic energy on Zn, 24% on Mg and 15% on O; and the lowest mode of the waves that double the cell, at Z, is 96 cm⁻¹, moving the atoms mostly perpendicular to c, with 41% of its kinetic energy on Zn, 27% on Co, 19% on O (12% on O1) and 13% on Mg (13% on Mg3). A mode can be low because its atoms are heavy, so these shares needn't show which atom is held most loosely.", "A separate calculation of its harmonic spectrum, by frozen waves, found no imaginary mode at its own wavevectors."]}, "run_times": {"this_property": ["Drawing of randomly displaced supercells: 3 s on 4 vCPUs (AMD EPYC).", "r²SCAN+U single point, 38 runs (spin-polarised): from 37 s (96 atoms, 4 k-points) to 13 min (160 atoms, 2 k-points) on 16 vCPUs (Intel Xeon), summing to 87 min.", "PBEsol+U single point, 2 runs (32 atoms, 36 k-points, spin-polarised): 35 to 48 s each on 4 vCPUs (Intel Xeon).", "PBEsol+U search for the lowest filling of the orbitals (32 atoms, 8 k-points, spin-polarised, light settings): 2.7 min on 4 vCPUs (Intel Xeon).", "PBEsol+U relaxation, 2 runs (32 atoms, spin-polarised): 21 s (36 k-points, 6 steps) and 32 s (140 k-points, 2 steps) on 16 vCPUs (Intel Xeon).", "PBEsol+U single point with band energies, 2 runs (32 atoms, 140 k-points, spin-polarised): 22 s (bands at 25 k-points) and 1.7 min (bands at 97 k-points) on 16 vCPUs (Intel Xeon).", "PBEsol+U DFPT permittivity and Born charges with their ground state (32 atoms, 60 k-points, further k-points of its own for the field's response, spin-polarised): 3.1 min on 16 vCPUs (Intel Xeon).", "phono3py and FourPhonon, phonon Boltzmann transport with three-phonon scattering and randomly sampled four-phonon processes, after a fit of force constants to given forces (16 atoms, 405 three-phonon q-points): 1.9 min on 16 vCPUs (Intel Xeon).", "Together these used 26 vCPU-hours."]}}